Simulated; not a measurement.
{"formula": "CsO2", "space_group": "C2/m", "property": "orbital make-up of the electronic states", "method": {"name": "r²SCAN, with Löwdin's projections of the states", "program": "our DFT code", "known_error": "In our tests on 61 crystals, our DFT code and VASP agreed within 0.05 eV on a centre and 1 point on a share nine times in ten, but another choice of orbitals often changes a share by 10 to 60% of itself, and typically moves a centre by 0.1 eV, or by 0.3 for an early metal's d and 0.7 for a metal's p."}, "notes": ["Our DFT code projects the states on free atoms' orbitals, made orthogonal by Löwdin's method, and our own script averages over energy, so counts and shares are approximate.", "A shell's centre is the mean energy of the middle 80% of its filled states, over all its element's atoms, and its marks are the means around their 10% and 90% points. Its count includes its share of the bonds, so a formally empty shell has one too.", "What a shell has below the lowest energy that is counted, as in the 2s bands of N, O and F, is left out, so its count can be short.", "Energies are from the valence-band top, and states are counted down to −12 eV, or −17 for Cs 5p. A shell may have gaps between its marks, so its centre is a mean and needn't be a level. Weight in a distant band can pull a mark far out, and the centre too.", "The shares of the highest filled and the lowest empty state are means over any states that are degenerate with them. Those within 0.3 eV can differ, since a flatter band nearby can outweigh that state.", "The rest of the states lies in shells that aren't named, such as most elements' outer s, or in no orbital, as between the atoms. Most metals' empty p shells aren't projected on, so their neighbours' counts and shares take in part of that weight.", "The empty d shell of Cs isn't projected on, so the other atoms' shares take in part of that weight.", "These states are calculated without spin–orbit coupling, which would split Cs 5p.", "The remaining notes are on the crystal's structure and ground state.", "Where the moments lie on non-metals, the gap in r²SCAN can be far narrower than a hybrid functional's.", "r²SCAN can choose the wrong magnetic order, or give one to a crystal that really has none."], "caution": "The crystal's structure or ground state is in some doubt; see the notes after the results.", "values": {"filled_shells": {"Cs 5p": {"electrons_per_atom": 5.9, "centre_eV": -8.36, "lower_mark_eV": -8.9, "upper_mark_eV": -6.9}, "O 2p": {"electrons_per_atom": 4.3, "centre_eV": -4.5, "lower_mark_eV": -7.6, "upper_mark_eV": -0.5}}, "shares_within_0.3_eV_of_the_valence_band_top_percent": {"O 2p": 97, "the rest": 3}, "shares_within_0.3_eV_of_the_conduction_band_bottom_percent": {"O 2p": 94, "the rest": 6}, "shares_of_the_highest_filled_state_percent": {"O 2p": 99, "the rest": 1}, "shares_of_the_lowest_empty_state_percent": {"O 2p": 92, "the rest": 8}, "other_spins_edge_below_the_valence_band_top_eV": 0.57, "other_spins_edge_above_the_conduction_band_bottom_eV": 3.4, "top_and_bottom_have_opposite_spins": false}, "structure": {"cell": {"a": 8.625, "b": 4.154, "c": 4.614, "beta": 121.38}, "sites": [["Cs", "2a", 0, 0, 0], ["O", "4i", 0.4097, 0, 0.412]], "relaxed_in": "r²SCAN", "starting_structure": "a calculated one from the Materials Project"}, "ground_state": {"method": "r²SCAN", "program": "our DFT code", "energy_above_hull_meV_per_atom": 0, "magnetic_order": "ferromagnetic", "kind_of_order_is_decided_in_this_method": false}, "notes_on_the_results": {"notes": ["The highest energy at which Cs 5p holds most of the states is −7.90 eV, and the next band begins 0.55 eV above that.", "The remaining notes are on the crystal's structure and ground state.", "The crystal's relaxation began in space group I4/mmm with 3 atoms in the primitive cell, and didn't keep that symmetry.", "The magnetic order is undecided, since an order that lay near or below parallel spins in rougher runs has no final run on this structure."]}, "run_times": {"this_property": ["Our DFT code, r²SCAN single point with density of states (6 atoms, 8×8×8 k-mesh, 15×15×15 k-mesh for the density of states, spin-polarised): 49 s on 16 vCPUs (AMD EPYC)."]}}